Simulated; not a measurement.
{"formula": "TaO2", "space_group": "I4_1/amd", "property": "band gap", "method": {"name": "HSE06, without phonons or spin–orbit coupling, but for the values that name the coupling", "program": "dft", "known_error": "In our tests HSE06 closed several narrow gaps, of up to 0.3 eV, and an optical one of 0.75 eV. A zero can also be false where the real crystal has a lower symmetry."}, "notes": ["The calculation keeps the crystal's symmetry, so it could miss a gap that needs orbitals or charges to order, or atoms to pair."], "structure": {"origin_choice": 2, "cell": {"a": 4.012, "c": 8.752}, "sites": [["Ta", "4a", 0, 0.75, 0.125], ["O", "8e", 0, 0.25, 0.12]], "relaxed_in": "r²SCAN", "starting_structure": "a calculated one from the Alexandria database"}, "values": {"band_gap_eV": 0.0, "band_gap_with_spin_orbit_eV": 0.0}, "measured": ["Measured on TaO2 (P42/mnm): band gap 0.3 eV (film, spectroscopic ellipsometry)."], "ground_state": {"method": "r²SCAN", "program": "dft", "energy_above_hull_meV_per_atom": 113, "band_gap_eV": 0.0, "band_gap_with_spin_orbit_eV": 0.0, "magnetic_order": "none"}, "notes_on_the_results": {"notes": ["When HSE06 is made self-consistent with spin–orbit coupling, there is still no gap.", "The remaining notes are on the crystal's structure and ground state.", "Another structure of this formula, in space group I4_1/a, lies 73 meV per atom below the crystal."]}, "run_times": {"this_property": ["HSE06 single point with band energies (6 atoms, 243 k-points, bands at 6 k-points): 51 s on 16 vCPUs (AMD EPYC).", "HSE06 single point (6 atoms, 243 k-points): 14 s on 16 vCPUs (AMD EPYC).", "r²SCAN+SOC single point with band energies (6 atoms, 400 k-points, with a search for the band edges over many further k-points): 7 s on 16 vCPUs (AMD EPYC).", "HSE06+SOC single point with band energies (6 atoms, 243 k-points, bands at 3 k-points): 1.9 min on 16 vCPUs (AMD EPYC).", "Together these used 50 vCPU-minutes."]}}